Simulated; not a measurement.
{"formula": "Ni4AgIn", "space_group": "F-43m", "property": "plasma frequency and Fermi velocity", "method": {"name": "r²SCAN", "program": "The DFT code and BoltzTraP2 26.3.1", "known_error": "In our tests on 28 metals, its plasma frequencies missed the measured ones by 13% in the median and were mostly too high, most of all in the magnets Fe and FeSn, at 1.7 and 2.6 times the measured."}, "notes": ["BoltzTraP2 interpolated the bands from 104 irreducible k-points. The sums over the Fermi surface are at 300 K, without spin–orbit coupling. The plasma frequency is Drude's, unscreened. All electrons are taken to have one mean free path λ, which isn't calculated. Correlations that make electrons heavier are left out.", "These are the figures of the magnetic order that is given, and can change much with that order."], "caution": "The crystal's structure or ground state is in some doubt; see the notes after the results.", "values": {"plasma_frequency_eV": 5.43, "rms_fermi_velocity_1e5_m_per_s": 4.25, "resistivity_times_mean_free_path_1e-16_ohm_m2": 8.11, "spin_polarisation_of_current_percent": 34}, "structure": {"cell": {"a": 6.801}, "sites": [["Ni", "16e", 0.6251, 0.6251, 0.6251], ["Ag", "4a", 0, 0, 0], ["In", "4c", 0.25, 0.25, 0.25]], "relaxed_in": "r²SCAN", "starting_structure": "a calculated one from the Alexandria database"}, "ground_state": {"method": "r²SCAN", "program": "dft", "energy_above_hull_meV_per_atom": 128, "magnetic_order": "ferromagnetic", "kind_of_order_is_decided_in_this_method": false}, "notes_on_the_results": {"notes": ["The mean plasma frequency is 4.45 eV for the majority spin and 3.11 eV for the minority spin, which add in squares. In these sums the two spins have 0.22 and 0.60 states per eV and atom, with root-mean-square velocities of 6.70 and 2.85 × 10⁵ m/s. With one relaxation time, the current's spin polarisation is 34%, in favour of the majority spin.", "The remaining notes are on the crystal's structure and ground state.", "The magnetic order is undecided, since the lowest states are too close to rank with confidence. DFT often gives a metal weak moments that the real one lacks, so this one's may not be real."]}, "run_times": {"this_property": ["r²SCAN single point with band energies, 2 runs (6 atoms, 10×10×10 k-mesh, spin-polarised): 28 s (bands at 45 k-points) and 53 s (bands at 104 k-points) on 4 vCPUs (Intel Xeon).", "r²SCAN single point with band energies (6 atoms, 10×10×10 k-mesh, bands at 320 k-points, spin-polarised): 22 s on 16 vCPUs (Intel Xeon).", "BoltzTraP2, band interpolation and Boltzmann transport, 2 runs (6 atoms, 14 bands): 28 s (45 irreducible k-points) and 48 s (104 irreducible k-points) on 4 vCPUs (AMD EPYC).", "Together these used 16 vCPU-minutes."]}}